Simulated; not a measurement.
{"formula": "Ca2Co12P7", "space_group": "P-6", "property": "electric field gradients and quadrupole couplings", "method": {"name": "r²SCAN", "program": "dft", "known_error": "In our tests on 74 crystals, none a known magnet or with a U, 83 quadrupole couplings lay typically 10% from the measured ones, but small ones can be far off, and in four salts with nearly degenerate d orbitals Fe's Mössbauer splittings were mostly 1.6 to 3 times too large."}, "notes": ["The gradients are for atoms at rest. Vzz is the tensor's principal value of largest size. A coupling is the size of eQVzz/h, for the isotope's tabulated quadrupole moment Q (Stone, IAEA, INDC(NDS)-0833, 2021). A site's number counts its element's sites in the structure's order.", "The gradients are those of the magnetic state, whose order, uneven filling of the orbitals or slight distortion can give a site a gradient or an asymmetry that the structure's symmetry forbids. Where it makes a site's atoms differ, the largest is given. An NQR line leaves out the hyperfine field of that order, which would split it.", "The remaining notes are on the crystal's structure and ground state.", "r²SCAN can give a metal moments that are too large, or that the real one lacks, and can choose the wrong order."], "caution": "Some of these results are doubtful; see the notes after them.", "structure": {"cell": {"a": 8.929, "c": 3.592}, "sites": [["Ca", "1a", 0, 0, 0], ["Ca", "1d", "1/3", "2/3", 0.5], ["Co", "3j", 0.093, 0.391, 0], ["Co", "3j", 0.3938, 0.2166, 0], ["Co", "3k", 0.0505, 0.7647, 0.5], ["Co", "3k", 0.5476, 0.1246, 0.5], ["P", "1e", "2/3", "1/3", 0], ["P", "3j", 0.0794, 0.6347, 0], ["P", "3k", 0.264, 0.0428, 0.5]], "relaxed_in": "r²SCAN", "starting_structure": "a measured one from the Crystallography Open Database"}, "values": {"sites": {"Ca1": {"Vzz_1e21_V_per_m2": 0.11, "asymmetry": 0.0, "isotope": "43Ca", "quadrupole_coupling_size_MHz": 0.113, "highest_NQR_line_MHz": 0.024}, "Ca2": {"Vzz_1e21_V_per_m2": -0.35, "asymmetry": 0.0, "isotope": "43Ca", "quadrupole_coupling_size_MHz": 0.341, "highest_NQR_line_MHz": 0.073}, "Co1": {"Vzz_1e21_V_per_m2": -3.23, "asymmetry": 0.69, "Vzz_axis": "at right angles to c", "isotope": "59Co", "quadrupole_coupling_size_MHz": 32.8, "highest_NQR_line_MHz": 6.67}, "Co2": {"Vzz_1e21_V_per_m2": -2.56, "asymmetry": 0.41, "Vzz_axis": "at right angles to c (towards a neighbouring P)", "isotope": "59Co", "quadrupole_coupling_size_MHz": 26.0, "highest_NQR_line_MHz": 5.48}, "Co3": {"Vzz_1e21_V_per_m2": -1.96, "asymmetry": 0.21, "Vzz_axis": "at right angles to c", "isotope": "59Co", "quadrupole_coupling_size_MHz": 19.9, "highest_NQR_line_MHz": 4.25}, "Co4": {"Vzz_1e21_V_per_m2": -4.18, "asymmetry": 0.81, "Vzz_axis": "at right angles to c", "isotope": "59Co", "quadrupole_coupling_size_MHz": 42.4, "highest_NQR_line_MHz": 8.45}, "P1": {"Vzz_1e21_V_per_m2": 4.14, "asymmetry": 0.0}, "P2": {"Vzz_1e21_V_per_m2": -2.78, "asymmetry": 0.11}, "P3": {"Vzz_1e21_V_per_m2": 0.27, "asymmetry": 0.43}}}, "ground_state": {"method": "r²SCAN", "program": "dft", "energy_above_hull_meV_per_atom": 0, "magnetic_order": "ferromagnetic"}, "notes_on_the_results": {"notes": ["By Löwdin's projections, Co1's d orbitals hold 7.98 electrons, and dxy + dx²−y² − (dxz + dyz)/2 − dz² is −0.05, with z along the axis of Vzz; Co2's d orbitals hold 8.02 electrons, and dxy + dx²−y² − (dxz + dyz)/2 − dz² is −0.02, with z along the axis of Vzz; Co4's d orbitals hold 7.89 electrons, and dxy + dx²−y² − (dxz + dyz)/2 − dz² is −0.06, with z along the axis of Vzz. These counts move charge from anions to cations, so they compare only between sites with like neighbours, and to about 0.03 electron. A positive imbalance makes Vzz more positive, but uneven p orbitals, which aren't counted, often outweigh it.", "At Ca1, Ca2, P1, P2 and P3, a coarser mesh of k-points may change the gradient by up to a quarter, or by 0.04 × 10²¹ V/m² where it is small.", "Where the asymmetry is near 1, Vzz's sign and axis say little."]}, "run_times": {"this_property": ["r²SCAN single point with electric field gradients, 2 runs (21 atoms, spin-polarised): 1.9 min (504 k-points) and 2.5 min (882 k-points) on 16 vCPUs (AMD EPYC).", "r²SCAN single point (21 atoms, 504 k-points, spin-polarised): 2.4 min on 16 vCPUs (AMD EPYC).", "Together these used 1.8 vCPU-hours."]}}